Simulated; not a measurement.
{"formula": "VAs2", "space_group": "C2/m", "property": "Seebeck coefficient against doping and temperature", "of": {"carriers": "holes"}, "method": {"name": "Boltzmann equation at a constant relaxation time, on r²SCAN's bands with spin–orbit coupling", "program": "The DFT code and BoltzTraP2 26.3.1", "known_error": "In our tests on six undoped semimetals at 300 K, it had the wrong sign in four, and missed the measured coefficients by 9 to 177 μV/K. In later tests with the DFT code on ScAs and WSi₂, whose bands overlap by over 1 eV, it had the right signs, and missed their small coefficients by up to 7 μV/K. Our only test on a doped crystal whose bands overlap by over 0.1 eV in r²SCAN was Cu₃SbSe₄, which is really a semiconductor, and there it missed measured coefficients by up to 340 μV/K."}, "notes": ["BoltzTraP2 interpolated the bands from 641 k-points that symmetry leaves distinct, and misses further points near the edges by about 4 meV.", "Each mass is that of one parabolic band with as many holes and the same conductivity or Seebeck coefficient. Those are of the holes alone, and count the undoped crystal's own among them.", "The values without an axis are for grains of all orientations side by side. In so low a symmetry the axes are the conductivity's principal ones, which are found anew at each doping and temperature.", "While one sign of carrier conducts, the coefficient depends on how the relaxation time changes with energy, and not on its length. The second set of values has scattering in proportion to the density of states, which in doped crystals missed measurements by more, nearly always falling short, and sometimes had the wrong sign. Among undoped semimetals it had the measured sign in CoSi, NbP, NbAs, TaAs and ScAs, but on r²SCAN's bands not in Fe₂VAl.", "Doping only moves the Fermi level in the static crystal's bands, which is crude at 10²¹ per cm³. Phonon drag and polarons are left out, and whether the crystal can be so doped or so heated isn't calculated."], "caution": "Some of these results are doubtful; see the notes after them.", "structure": {"cell": {"a": 9.031, "b": 3.284, "c": 7.473, "beta": 119.94}, "sites": [["V", "4i", 0.1546, 0, 0.1946], ["As", "4i", 0.1475, 0, 0.5345], ["As", "4i", 0.4038, 0, 0.1039]], "relaxed_in": "r²SCAN", "starting_structure": "a calculated one from the Materials Project"}, "values": {"net_doping_per_cm3": [1e+18, 1e+19, 1e+20, 1e+21], "seebeck_coefficient_microvolt_per_K": {"300 K": [-22, -21, -15, 36], "600 K": [-27, -26, -19, 49], "900 K": [-15, -15, -9, 48]}, "seebeck_coefficient_with_scattering_by_density_of_states_microvolt_per_K": {"300 K": [-36, -35, -32, 22], "600 K": [-32, -32, -30, 10], "900 K": [-20, -20, -19, 1]}, "seebeck_coefficient_by_axis_microvolt_per_K": {"best conducting": {"300 K": [-48, -48, -46, 47], "600 K": [-68, -68, -65, 62], "900 K": [-60, -60, -57, 8]}, "second": {"300 K": [-9, -8, -1, 40], "600 K": [-4, -4, 4, 60], "900 K": [8, 9, 15, 63]}, "third": {"300 K": [22, 23, 32, 16], "600 K": [35, 36, 44, 25], "900 K": [46, 47, 53, 81]}}, "conductivity_over_relaxation_time_1e18_per_ohm_m_s": {"300 K": [28, 27, 27, 32], "600 K": [34, 34, 33, 37], "900 K": [41, 41, 41, 44]}, "conductivity_over_relaxation_time_by_axis_1e18_per_ohm_m_s": {"best conducting": {"300 K": [42, 41, 38, 36], "600 K": [50, 49, 47, 39], "900 K": [58, 58, 56, 49]}, "second": {"300 K": [24, 24, 23, 32], "600 K": [29, 29, 29, 36], "900 K": [35, 35, 35, 41]}, "third": {"300 K": [17, 18, 18, 28], "600 K": [23, 23, 24, 36], "900 K": [30, 30, 30, 41]}}, "undoped_seebeck_coefficient_microvolt_per_K": {"300 K": -22, "600 K": -27, "900 K": -15}, "undoped_seebeck_coefficient_with_scattering_by_density_of_states_microvolt_per_K": {"300 K": -36, "600 K": -32, "900 K": -20}, "undoped_seebeck_coefficient_by_axis_microvolt_per_K": {"best conducting": {"300 K": -48, "600 K": -68, "900 K": -60}, "second": {"300 K": -9, "600 K": -5, "900 K": 8}, "third": {"300 K": 22, "600 K": 35, "900 K": 46}}, "undoped_conductivity_over_relaxation_time_1e18_per_ohm_m_s": {"300 K": 28, "600 K": 34, "900 K": 41}, "undoped_conductivity_over_relaxation_time_by_axis_1e18_per_ohm_m_s": {"best conducting": {"300 K": 42, "600 K": 50, "900 K": 58}, "second": {"300 K": 24, "600 K": 29, "900 K": 35}, "third": {"300 K": 17, "600 K": 23, "900 K": 30}}, "undoped_carriers_of_each_sign_per_cm3": {"300 K": 2.4e+20, "600 K": 3.6e+20, "900 K": 5.4e+20}, "fermi_level_below_the_valence_band_top_eV": {"300 K": [0.09, 0.09, 0.1, 0.2], "600 K": [0.08, 0.09, 0.1, 0.19], "900 K": [0.08, 0.08, 0.09, 0.18]}, "conductivity_mass_in_electron_masses": {"300 K": [0.85, 0.85, 0.86, 0.97], "600 K": [0.92, 0.92, 0.93, 0.99], "900 K": [1.0, 1.0, 1.0, 1.1]}, "seebeck_mass_in_electron_masses": {"300 K": [1.8, 1.8, 1.9, 1.9], "600 K": [1.9, 1.9, 1.9, 2.0], "900 K": [2.0, 2.0, 2.0, 2.1]}, "highest_power_factor_over_relaxation_time_1e10_W_per_m_K2_s": {"300 K": 4.1, "600 K": 9.1, "900 K": 10}, "doping_at_that_power_factor_per_cm3": {"300 K": 1e+21, "600 K": 1e+21, "900 K": 1e+21}, "seebeck_coefficient_at_that_power_factor_microvolt_per_K": {"300 K": 36, "600 K": 49, "900 K": 48}, "overlap_of_these_bands_eV": 0.23}, "ground_state": {"method": "r²SCAN", "program": "dft", "energy_above_hull_meV_per_atom": 7, "magnetic_order": "none"}, "notes_on_the_results": {"notes": ["The undoped crystal's own electrons and holes change the coefficient by 10 μV/K or more up to 10²¹ per cm³ at 300 K, up to 10²¹ at 600 K and up to 10²¹ at 900 K, and the second set's often at heavier doping and lower temperature too. Those values, of which some even have their sign reversed, hang on the overlap, and on giving electrons and holes the same relaxation time. r²SCAN can close a real gap. HSE06 gives these bands no gap.", "The bands have an overlap of 0.23 eV, against an overlap of 0.25 eV without spin–orbit coupling. A narrow gap or an overlap can change much with the method, and these results with it.", "Within 0.3 eV of their top, the valence bands have maxima at the zone-boundary point k = (1, 0, 0) (one valley), at the zone-boundary point k = (1, 0, −0.5) (one valley, 0.11 eV lower), at a point near k = (1.03, 0, −0.3) (2 valleys, 0.21 eV lower) and at a point near k = (0, 0.05, 0.5) (2 valleys, 0.27 eV lower). Here k is in the reciprocal axes of the conventional cell. Valleys with a barrier of under 15 meV between them count as one.", "If the real crystal has a gap, even HSE06 may leave it too narrow or closed, since the structure was relaxed without one, which can move the bonds that set it.", "The undoped values hang on the overlap, and the coefficient above all on the assumption that electrons and holes have the same relaxation time.", "The highest power factor is sought among the dopings of 10¹⁷ to 10²¹ per cm³ that give the coefficient the carriers' own sign, and leave the Fermi level within 0.5 eV of the overlap. At 300, 600 and 900 K it is still rising at one of those limits. At 300, 600 and 900 K its coefficient is under 100 μV/K in size, so the carriers' own conduction of heat would leave a poor thermoelectric."]}, "run_times": {"this_property": ["r²SCAN+SOC single point with band energies, 3 runs (6 atoms, 540 k-points): from 20 s (bands at 111 k-points) to 34 s (bands at 297 k-points) on 16 vCPUs (AMD EPYC), summing to 80 s.", "BoltzTraP2, band interpolation and Boltzmann transport (6 atoms, 8 bands, 641 irreducible k-points): 13 s on 4 vCPUs (Intel Xeon).", "BoltzTraP2, band interpolation and search for valleys (6 atoms, 8 bands, 641 irreducible k-points): 9 s on 4 vCPUs (Intel Xeon).", "Together these used 23 vCPU-minutes."]}}